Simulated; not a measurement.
{"step": "MoH2Cp2* → MoH2(Cp)* + (Cp)*", "covered_by": "H*, 8 in the cell, or 4.6 a nm²", "abbreviations": {"Cp": "cyclopentadienyl, C5H5"}, "face": "Mo(110)", "about": "Part of a network of reactions for the thermal atomic layer deposition of Mo on itself. The slab was cut from the crystal at rev-vdW-DF2's lattice (a = 3.149 Å), and is 6.7 Å thick, with its lowest 50% of atoms held. In rev-vdW-DF2's tests of this slab with Cl, CO and an adatom, a finer k-mesh than the energies' moved an energy of adsorption by up to 0.03 eV (1.5%), a wider cell (where the site was the same) by 0.02 eV (0.8%), and more held layers by 0.02 eV (0.9%), where the percentages are of those energies' mean size. ", "method": "Plane-wave PAW DFT in our DFT code. rev-vdW-DF2 made the structures and vibrations, from starts that learned potentials proposed, and r²SCAN+rVV10, optB88-vdW and RPBE are single points on those structures. optB88-vdW is close kin to rev-vdW-DF2, so their agreement shows little. RPBE has no dispersion, so it binds large fragments too weakly, to the slab and to each other. A star marks what is adsorbed. Energies are electronic, with no zero-point energy unless they say so. PET-MAD ran with D3 dispersion. The slab is Mo100, with its lowest 50 atoms held, in a cell of 1.75 nm² by 25 Å, with a dipole correction. Its k-mesh is 2×2 shifted for structures and 3×3 for energies, which are extrapolated from a Gaussian smearing of 0.2 eV. Each energy had a search for lower electronic states. rev-vdW-DF2's also tested for a magnet, and the other methods have spin only where it found one. In a bond or a structure the slab's atoms are marked (s) and the layer's (l), and z is from the slab's highest atom under the layer alone. Atoms count as bonded within 1.22 times the sum of their covalent radii plus 0.1 Å, and hollows of different stacking aren't told apart. Wavenumbers are with the slab held still, so by the reduced mass the stretch of a bond to one of its atoms is too low, by up to about half where that atom is much the lighter. The layer is held still too, so the stretch of a heavy atom's bond to one of its light atoms can be several times too low. The layer's copies are spectators, and whatever the equation names is added to them. Every structure has that same count, which stay whole on the slab but are arranged anew, and its energy is taken against the layer alone, as its own search arranged it, which needn't be the lowest way. What is added can squeeze the spectators into the rest of a small cell, which can cost more than on a wide face at this coverage. Only a metal atom that is added, bare or in a complex, may bond to spectators, and not if one of its ligands is their like. Any other bond to one counts as another species, and so as another step. Whether such a layer would form, or last at a process's temperature, isn't tested here. Each reactant and product is at its lowest found, in a cell of its own with the whole layer. But MoH2Cp2* was sought by landing the free molecule, so a lower form may lie behind a barrier. A path may pass through such a form, and the values still count from the given one.", "the_layer_alone_in_rev-vdW-DF2": {"copies_by_their_bonds": {"H to 3 Mo": 8}}, "search": "The learned potential PET-MAD began 32 scans, tried tops in 80 further arrangements of the spectators, and refined the lowest. A further search put DFT's top on the clean face among the spectators. DFT tried only the lowest few paths, and a lower one may exist. Moves between sites, of the spectators too, are taken to be faster than the step.", "known_errors": ["Against 15 barriers of small molecules on Ru, Rh, Ir and NiAl, derived from measurements (three are those of functionals that match molecular beams, one of them RPBE), the mean absolute error was 0.41 eV (46% of the mean size) in rev-vdW-DF2, 0.50 (55%) in r²SCAN+rVV10, 0.35 (39%) in optB88-vdW and 0.16 (18%) in RPBE. On average rev-vdW-DF2 put the 7 from the gas 0.56 eV (77%) too low, the 5 splittings on the surface 0.29 eV (31%) too low and the 3 recombinations 0.28 eV (22%) too high. In rev-vdW-DF2, 29 differences between them of over 0.2 eV (0.87 on average) were 58% off, and 86% had the right sign. So rev-vdW-DF2 missed our pass mark (0.2 eV and 25%, with differences under 50% off and 85% right in sign). RPBE met it. Trends between faces are barely tested. No measured case had a halogen, a precursor or a large ligand, or was on Mo or a silicide.", "In all 26 whole reactions that were checked against tabulated enthalpies (of metal halides, carbonyls and RuO₄), all four methods put the way from the gaseous precursor to the film too far uphill, by a mean 1.6 to 1.9 eV a molecule (47% to 57% of the mean size). Their spread doesn't show this error, and how it's shared among the steps is unknown.", "That check is of clean faces. Among spectators only two values were checked, water's binding among O on Ru and CO's barrier to burning among O on Rh (with 0.44 of a layer, against the measured 0.5), and the mean absolute error was 0.18 eV (20% of the mean size) in rev-vdW-DF2, 0.33 (37%) in r²SCAN+rVV10, 0.18 (21%) in optB88-vdW and 0.27 (30%) in RPBE. These are too few for a pass.", "A lower arrangement may exist. A fragment that is no step's reactant has seldom had such a start.", "Of 161 random states and tops on covered faces, a search twice as long from another seed found one lower by over 0.1 eV for 29 (18%), by 1.12 eV at most, and only a higher one for 25. It found one for 1 of the 2 that had none.", "In 14 random cases with no spin in the narrower cells, VASP's r²SCAN+rVV10 gave the saddles' heights over their two ends within 0.008 eV of this program's on average (1.0% of their mean size), and 0.04 eV at worst."], "outcome": "The top is a saddle that was converged on DFT's forces, with a negative curvature along its mode. DFT relaxations from its two sides gave the structures before and after it. Those could stop at 0.05 eV/Å, so either may be a shelf and no true minimum.", "top_above_the_reactants_eV": {"covered": {"rev-vdW-DF2": 0.26, "r²SCAN+rVV10": 0.29, "optB88-vdW": 0.19, "RPBE": 0.1, "range": "0.19 eV, 90% of their mean size (0.10 eV without RPBE)"}, "clean": {"rev-vdW-DF2": 0.31, "r²SCAN+rVV10": 0.3, "optB88-vdW": 0.27, "RPBE": 0.18}}, "top_above_the_free_molecule_eV": {"covered": {"rev-vdW-DF2": -4.23, "r²SCAN+rVV10": -4.6, "optB88-vdW": -4.07, "RPBE": -2.08, "range": "2.52 eV, 67% of their mean size (0.53 eV without RPBE)", "signs": "agree"}, "clean": {"rev-vdW-DF2": -4.31, "r²SCAN+rVV10": -4.72, "optB88-vdW": -4.15, "RPBE": -2.17}}, "rise_of_the_top_from_the_clean_face_eV": {"rev-vdW-DF2": 0.09, "r²SCAN+rVV10": 0.12, "optB88-vdW": 0.08, "RPBE": 0.09, "range": "0.04 eV, of values near zero (0.04 eV without RPBE)", "signs": "agree"}, "entrance": "PET-MAD pressed the molecule through the layer onto the slab and lifted it off in several ways, and DFT relaxed only the highest point of the lowest one or two, with the height of its centre held and springs that keep its bonds from stretching far, which can raise it. A point whose layer then moved by over 0.8 Å is passed over, so the easiest way in may be lower. It lay 3.2 Å from the slab, and at -0.64 eV against the free molecule in rev-vdW-DF2. So no clear barrier over the gas was seen, but the potential may hide one further in.", "rates": {"about": "By transition-state theory, at kT/h over the highest in free energy of the top and the two sides, with no tunnelling, diffusion or count of equivalent paths. Where two fragments meet, a constant is per site, and is to be multiplied by both coverages. The adsorbate's atoms vibrate harmonically on a rigid slab, with imaginary modes and those under 50 cm⁻¹ raised to that, which understates the entropy of what is loosely bound. They leave out the layer's own vibrations and the entropy of its arrangements. The products apart have no energy here, so no rise to them is counted.", "°C": [200, 300, 400], "forward": {"rev-vdW-DF2_zero_point_change_to_the_top_eV": 0.03, "rev-vdW-DF2_prefactor_over_the_top_at_300_°C_per_s": "7.3e+12", "log10_rate_constant_per_s": {"rev-vdW-DF2": [9.8, 10.4, 10.8], "r²SCAN+rVV10": [9.4, 10.0, 10.5], "optB88-vdW": [10.6, 11.0, 11.3], "RPBE": [11.5, 11.7, 11.9], "range": [2.1, 1.7, 1.4], "range_without_RPBE": [1.2, 1.0, 0.8]}}, "from_the_gas": {"about": "Of an ideal gas that is trapped at every collision, and then either leaves or takes this step, on 15 sites a nm². It assumes a free way to where the path begins, which may be a ready hole in the layer, so the real chance may be orders of magnitude lower.", "collisions_per_site_and_s_at_10_Pa": [5300.0, 4900.0, 4500.0], "log10_chance_per_collision_if_the_way_in_is_free": {"rev-vdW-DF2": [0.0, 0.0, 0.0], "r²SCAN+rVV10": [0.0, 0.0, 0.0], "optB88-vdW": [0.0, 0.0, 0.0], "RPBE": [0.0, 0.0, 0.0], "range": [0.0, 0.0, 0.0], "range_without_RPBE": [0.0, 0.0, 0.0]}}}, "in_rev-vdW-DF2": {"apart": {"MoH2Cp2*": "Mo to 4 Mo; C to 2 Mo (×4); C to 1 Mo; H to 1 Mo (×2)"}, "along_the_path": {"before": {"eV_against_the_top_on_the_structures_mesh": -0.22, "parting_Mo1–C6_Å": 2.41, "bonded": "Mo to 4 Mo; C to 2 Mo (×4); C to 1 Mo; H to 1 Mo (×2)"}, "top": {"eV_against_the_top_on_the_structures_mesh": 0.0, "parting_Mo1–C6_Å": 2.94, "bonded": "Mo to 4 Mo; C to 2 Mo (×4); C to 1 Mo; H to 1 Mo (×2)"}, "after": {"eV_against_the_top_on_the_structures_mesh": -0.39, "parting_Mo1–C6_Å": 3.8, "bonded": "Mo to 4 Mo; C to 2 Mo (×4); C to 1 Mo; H to 1 Mo; H to 2 Mo"}}, "at_the_top": {"bonds_to_the_slab_Å": {"Mo1–Mo(s)": [2.63, 2.66, 2.82, 3.08], "C2–Mo(s)": [2.33, 2.47], "C4–Mo(s)": [2.29, 2.57], "C6–Mo(s)": [2.21], "C8–Mo(s)": [2.3, 2.58], "C10–Mo(s)": [2.31, 2.5], "H22–Mo(s)": [1.9], "H23–Mo(s)": [1.9]}, "own_bonds_Å": {"C2–C4": 1.51, "C4–C6": 1.48, "C6–C8": 1.47, "C2–C10": 1.49, "C8–C10": 1.51, "Mo1–C12": 2.36, "Mo1–C14": 2.35, "C12–C14": 1.43, "Mo1–C16": 2.34, "C14–C16": 1.43, "Mo1–C18": 2.35, "C16–C18": 1.43, "Mo1–C20": 2.36, "C12–C20": 1.42, "C18–C20": 1.43, "Mo1–H22": 1.84, "Mo1–H23": 1.84}, "bader_charge_e": -1.45, "bader_charges_e": {"Mo1": 0.77, "C2": -0.28, "C4": -0.27, "C6": -0.22, "C8": -0.27, "C10": -0.27, "C12": -0.13, "C14": -0.13, "C16": -0.15, "C18": -0.12, "C20": -0.13}, "work_function_eV": {"the_layer_alone": 4.85, "with_it": 4.05}, "wavenumbers_cm-1": "101i 45 68 75 103 115 137 152 190 285 291 316 326 328 396 444 460 524 544 572 578 689 691 738 763 774 778 787 797 812 817 862 869 873 874 895 908 930 985 995 1002 1009 1040 1045 1102 1153 1170 1178 1183 1196 1237 1245 1274 1321 1329 1342 1351 1400 1409 3011 3019 3025 3031 3041 3073 3129 3138 3146 3151", "to_the_nearest_spectators_Å": ["H9–H(l) 2.97", "C2–H(l) 3.30", "Mo1–H(l) 3.39"], "structure_Å": "Mo1 0.00 0.00 2.06; C2 3.88 -3.56 1.99; H3 4.14 -4.40 2.65; C4 2.45 -3.09 2.02; H5 1.69 -3.72 2.50; C6 2.43 -1.64 2.31; H7 1.92 -1.27 3.20; C8 3.79 -1.16 2.00; H9 4.13 -0.23 2.48; C10 4.73 -2.34 1.98; H11 5.62 -2.29 2.62; C12 0.18 0.68 4.31; H13 1.16 0.84 4.76; C14 -0.57 1.67 3.61; H15 -0.28 2.70 3.44; C16 -1.78 1.06 3.15; H17 -2.61 1.56 2.66; C18 -1.77 -0.30 3.58; H19 -2.55 -1.04 3.39; C20 -0.55 -0.53 4.29; H21 -0.24 -1.48 4.73; H22 1.56 0.93 1.81; H23 -0.20 -1.80 1.75; Mo(s) -1.64 1.18 0.09; Mo(s) -0.82 -1.41 0.00; Mo(s) 1.10 1.26 0.00; Mo(s) 2.00 -1.37 0.16; Mo(s) 2.85 -3.93 -0.07; Mo(s) 5.47 -3.85 0.13; Mo(s) 4.71 -1.33 -0.10; H(l) 5.25 2.14 1.09; H(l) 6.83 -4.79 1.16; H(l) -1.30 2.98 1.09"}}, "doubts": ["Some of these results are doubtful; see the notes after them."], "notes_on_the_results": {"doubts": ["MoH2Cp2* has a ring that lies on the surface, and holds its Mo by only one carbon, so it's well on the way to splitting.", "MoH2Cp2* on the clean face has a ring that lies on the slab, and holds its Mo by only one carbon, so it's well on the way to splitting.", "In rev-vdW-DF2 2 of 5 starts of MoH2Cp2* on the clean face didn't stay as they were. The lowest of those became MoH2(cyclo[CCHCHCHCH])(Cp)* + H*, 0.69 eV below the given state, which may be short-lived.", "On PET-MAD 19 of 64 starts of MoH2Cp2* on the clean face broke up, so it may split as it lands. Its state is only the lowest that stayed whole."]}, "run_times": ["a search for a fragment's layers with the learned potential PET-MAD (142 atoms): 2,122 s on 16 vCPUs (AMD EPYC).", "anneals by molecular dynamics, and relaxations with a learned potential, and not DFT (108 atoms): 107 s on one shared H100.", "relaxations with a learned potential, and not DFT (108 atoms): 2 s on one shared H100.", "rev-vdW-DF2 relaxation of a slab in our DFT code, 4 runs (108 atoms): 71 to 119 s each on 16 vCPUs (AMD EPYC).", "rev-vdW-DF2 single point on a slab in our DFT code, with a search for lower electronic states, 3 runs (108 to 131 atoms): 48 to 722 s each on 16 vCPUs (AMD EPYC).", "a search for a fragment's poses with the learned potential PET-MAD (123 atoms): 732 s on 16 vCPUs (AMD EPYC).", "a search for a step's saddles with the learned potential PET-MAD, 3 runs (123 to 131 atoms): 1,847 to 3,304 s each on 16 vCPUs (AMD EPYC).", "a search for a fragment's poses among spectators with the learned potential PET-MAD (131 atoms): 1,332 s on 16 vCPUs (AMD EPYC).", "rev-vdW-DF2 search for a saddle and its ends in our DFT code, with the learned potential PET-MAD choosing the steps (131 atoms): 1,718 s on 16 vCPUs (AMD EPYC).", "a run of our DFT code that needed more memory (108 atoms): 444 s on 16 vCPUs (AMD EPYC).", "rev-vdW-DF2 single point on a slab in our DFT code, with a search for lower electronic states (108 atoms): 205 s on 32 vCPUs (AMD EPYC).", "r²SCAN+rVV10 single point on a slab in our DFT code, with a search for lower electronic states, 2 runs (108 to 131 atoms): 216 to 378 s each on 16 vCPUs (AMD EPYC).", "optB88-vdW single point on a slab in our DFT code, with a search for lower electronic states, 2 runs (108 to 131 atoms): 85 to 161 s each on 16 vCPUs (AMD EPYC).", "RPBE single point on a slab in our DFT code, with a search for lower electronic states, 2 runs (108 to 131 atoms): 67 to 97 s each on 16 vCPUs (AMD EPYC).", "rev-vdW-DF2 force constants of an adsorbate by finite differences in our DFT code, 4 runs (131 atoms): 1,064 to 1,731 s each on 16 vCPUs (AMD EPYC)."]}